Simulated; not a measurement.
{"formula": "MgIn2O4", "space_group": "P4_122", "property": "dielectric response", "method": {"name": "r²SCAN perturbation theory, at 0 K", "program": "dft", "known_error": "In our tests against measurements, in r²SCAN, electronic permittivities of main-group and closed-shell compounds were typically 4% too high (65 crystals), and static ones under 20 were 4% off (85, mostly measured at room temperature)."}, "notes": ["The indices and the reflectance, at normal incidence, hold well below the gap and above the vibrations, and the polarisability is by Clausius and Mossotti's relation. A single permittivity is a mean over directions, and the single index and the reflectance follow from the mean electronic permittivity. The principal indices are listed lowest first, and the birefringence is their spread.", "Tensors have x along a and y in the plane of a and b, and a Born tensor is that of the atom at its site's listed position, with a row for each direction of the field. An element's sites are numbered in the structure's order.", "The listed frequencies are harmonic, at Γ and transverse, with each degenerate set given once. Stability away from Γ wasn't calculated.", "The static permittivity is for a cell that keeps its shape, so it leaves out any part from a piezoelectric strain.", "The remaining notes are on the crystal's structure and ground state.", "The gap of an oxide of Zn, Cd, In or tetravalent Sn in r²SCAN is often half the real one."], "structure": {"cell": {"a": 6.278, "c": 8.883}, "sites": [["Mg", "4a", 0, 0.2371, 0], ["In", "4b", 0.5, 0.2374, 0], ["In", "4c", 0.2485, 0.2485, 0.375], ["O", "8d", 0.0137, 0.2434, 0.7644], ["O", "8d", 0.2447, 0.4752, 0.9946]], "relaxed_in": "r²SCAN", "starting_structure": "a calculated one from the Open Quantum Materials Database"}, "values": {"static_permittivity": 10.2, "electronic_permittivity": 4.01, "ionic_permittivity": 6.16, "refractive_index": 2.0, "principal_refractive_indices": [2.002, 2.005, 2.005], "birefringence": 0.003, "reflectance_below_the_gap": 0.112, "electronic_polarisability_Å3_per_formula_unit": 10.5, "static_permittivity_tensor": [[10.2, 0, 0], [0, 10.2, 0], [0, 0, 10.1]], "electronic_permittivity_tensor": [[4.02, 0, 0], [0, 4.02, 0], [0, 0, 4.01]], "born_charges_e": [{"site": "Mg", "mean": 2.12, "tensor": [[2.21, 0, -0.01], [0, 2.04, 0], [0.02, 0, 2.11]]}, {"site": "In1", "mean": 3.24, "tensor": [[3.1, 0, 0], [0, 3.38, 0], [0, 0, 3.25]]}, {"site": "In2", "mean": 3.08, "tensor": [[3.08, -0.01, 0.18], [-0.01, 3.08, -0.18], [-0.12, 0.12, 3.07]]}, {"site": "O1", "mean": -2.09, "tensor": [[-2.43, -0.18, -0.34], [-0.16, -1.88, -0.02], [-0.35, -0.02, -1.94]]}, {"site": "O2", "mean": -2.13, "tensor": [[-1.83, 0.16, -0.03], [0.17, -2.29, -0.34], [-0.03, -0.33, -2.27]]}], "infrared_active_frequencies_cm-1": [104, 117, 125, 134, 141, 154, 154, 190, 232, 246, 283, 292, 301, 330, 348, 360, 364, 375, 382, 388, 402, 420, 426, 457, 481, 523, 539, 552, 553, 624, 651], "permittivity_that_each_adds": [0.09, 0.0, 0.01, 0.3, 0.05, 0.17, 0.12, 0.03, 0.26, 0.13, 0.11, 0.01, 0.83, 0.0, 0.0, 0.35, 0.26, 0.22, 0.99, 0.92, 0.0, 0.37, 0.01, 0.01, 0.06, 0.16, 0.54, 0.0, 0.13, 0.01, 0.02], "other_optical_frequencies_cm-1": [87, 99, 102, 135, 143, 150, 185, 199, 270, 282, 295, 302, 320, 343, 356, 366, 390, 402, 433, 438, 444, 470, 477, 506, 524, 532, 540, 574, 650, 667], "highest_polar_longitudinal_frequency_cm-1": 668}, "ground_state": {"method": "r²SCAN", "program": "dft", "energy_above_hull_meV_per_atom": 27, "magnetic_order": "none"}, "notes_on_the_results": {"notes": ["Of the 6.16 that the ions add to the mean permittivity, 0.99 comes from the vibration at 382 cm⁻¹ (kinetic energy 61% O and 32% Mg), 0.92 from that at 388 cm⁻¹ (69% O and 27% Mg) and 0.83 from that at 301 cm⁻¹ (76% O and 15% In). The lowest vibration that adds 0.1 or more is at 134 cm⁻¹ (85% In and 11% O), and adds 0.30. The polar vibrations' mean frequency, weighted by what each adds and taken over inverse squares, is 284 cm⁻¹. That leaves out those under 125 cm⁻¹, which together add only 0.09.", "The lowest optical vibration's kinetic energy is 92% In, and the highest one's 100% O."]}, "run_times": {"this_property": ["r²SCAN DFPT Γ-point phonons, permittivity and Born charges with their ground state (28 atoms, 75 k-points, further k-points of its own for the field's response): 3.3 min on 16 vCPUs (AMD EPYC)."]}}